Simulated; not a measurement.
{"formula": "LaMg4In15", "space_group": "P4/mmm", "property": "electric field gradients and quadrupole couplings", "method": {"name": "r²SCAN", "program": "dft", "known_error": "In our tests on 74 crystals, 83 quadrupole couplings of various elements lay typically 10% from the measured ones, and within 25% four times in five, though small ones can be far off."}, "notes": ["The gradients are for atoms at rest. Vzz is the tensor's principal value of largest size. A coupling is the size of eQVzz/h, for the isotope's tabulated quadrupole moment Q (Stone, IAEA, INDC(NDS)-0833, 2021). A site's number counts its element's sites in the structure's order.", "Spin–orbit coupling is left out, which can move the gradients at and beside In. In our tests it moved some heavy elements' by next to nothing, and Bi's in Bi₂Se₃ by over half."], "caution": "Some of these results are doubtful; see the notes after them.", "structure": {"cell": {"a": 4.62, "c": 23.276}, "sites": [["La", "1a", 0, 0, 0], ["Mg", "2g", 0, 0, 0.2028], ["Mg", "2g", 0, 0, 0.4022], ["In", "1c", 0.5, 0.5, 0], ["In", "2e", 0, 0.5, 0.5], ["In", "2h", 0.5, 0.5, 0.2048], ["In", "2h", 0.5, 0.5, 0.4022], ["In", "4i", 0, 0.5, 0.108], ["In", "4i", 0, 0.5, 0.3029]], "relaxed_in": "r²SCAN", "starting_structure": "a calculated one from the Alexandria database"}, "values": {"sites": {"La": {"Vzz_1e21_V_per_m2": 4.49, "asymmetry": 0.0, "isotope": "139La", "quadrupole_coupling_size_MHz": 22.4, "highest_NQR_line_MHz": 4.79}, "Mg1": {"Vzz_1e21_V_per_m2": 0.05, "asymmetry": 0.0, "isotope": "25Mg", "quadrupole_coupling_size_MHz": 0.264, "highest_NQR_line_MHz": 0.079}, "Mg2": {"Vzz_1e21_V_per_m2": 0.02}, "In1": {"Vzz_1e21_V_per_m2": 13.4, "asymmetry": 0.0, "Vzz_axis": "along c", "isotope": "115In", "quadrupole_coupling_size_MHz": 250, "highest_NQR_line_MHz": 41.6}, "In2": {"Vzz_1e21_V_per_m2": 3.58, "asymmetry": 0.37, "Vzz_axis": "at right angles to c", "isotope": "115In", "quadrupole_coupling_size_MHz": 66.9, "highest_NQR_line_MHz": 11.0}, "In3": {"Vzz_1e21_V_per_m2": 1.99, "asymmetry": 0.0, "Vzz_axis": "along c", "isotope": "115In", "quadrupole_coupling_size_MHz": 37.2, "highest_NQR_line_MHz": 6.2}, "In4": {"Vzz_1e21_V_per_m2": 2.4, "asymmetry": 0.0, "Vzz_axis": "along c", "isotope": "115In", "quadrupole_coupling_size_MHz": 44.8, "highest_NQR_line_MHz": 7.47}, "In5": {"Vzz_1e21_V_per_m2": 7.04, "asymmetry": 0.34, "Vzz_axis": "at right angles to c", "isotope": "115In", "quadrupole_coupling_size_MHz": 131, "highest_NQR_line_MHz": 21.7}, "In6": {"Vzz_1e21_V_per_m2": 2.82, "asymmetry": 0.18, "Vzz_axis": "at right angles to c", "isotope": "115In", "quadrupole_coupling_size_MHz": 52.6, "highest_NQR_line_MHz": 8.74}}}, "ground_state": {"method": "r²SCAN", "program": "dft", "energy_above_hull_meV_per_atom": 29, "magnetic_order": "none"}, "notes_on_the_results": {"notes": ["At In2, a coarser mesh of k-points changes the gradient by 15%.", "At In6, a coarser mesh of k-points changes the gradient by 15%.", "By Löwdin's projections, In1's p orbital along the axis of Vzz holds 0.51 electrons, and the two across it 0.67 each on average; In2's p orbital along the axis of Vzz holds 0.60 electrons, and the two across it 0.77 each on average; In5's p orbital along the axis of Vzz holds 0.58 electrons, and the two across it 0.74 each on average. These counts move charge from anions to cations, so they compare only between sites with like neighbours, and to about 0.03 electron. In our tests an imbalance of under 0.2 electron followed the gradient poorly.", "At La, Mg1 and Mg2, a coarser mesh of k-points may change the gradient by up to a quarter, or by 0.04 × 10²¹ V/m² where it is small.", "At Mg2 the asymmetry comes out as 0.00, and 25Mg's coupling and highest NQR line as 0.081 and 0.024 MHz. Only Vzz is given as a value, and it shows only that the gradient is near zero, since in a metal so small a one may be mostly the k-mesh's noise."]}, "run_times": {"this_property": ["r²SCAN single point with electric field gradients, 2 runs (20 atoms): 16 s (256 k-points) and 26 s (392 k-points) on 16 vCPUs.", "r²SCAN single point (20 atoms, 392 k-points): 37 s on 16 vCPUs (AMD EPYC).", "Together these used 21 vCPU-minutes."]}}